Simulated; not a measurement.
{"formula": "AgCdInSe3", "space_group": "Cm", "property": "second-order optical susceptibility", "method": {"name": "r²SCAN perturbation theory to third order, for the electrons at low frequency with the ions held, on the structure from r²SCAN+rVV10", "program": "The DFT code, with our own scripts for the figures over directions", "known_error": "The error of these figures isn't known, since our tests against measurement counted no such run."}, "notes": ["The response has local fields but no excitons, and keeps r²SCAN's own gap, which is about 0.2 eV on its k-mesh, though a mesh can miss the band edges.", "A direction in square brackets is a lattice vector's.", "The remaining notes are on the crystal's structure and ground state.", "r²SCAN+rVV10 puts Cu's and Ag's filled d levels too high, so such a compound's gap is typically 0.6 to 1.1 eV too narrow, and can close."], "values": {"powder_d_pm_per_V": null, "largest_d_with_pump_and_harmonic_polarised_alike_pm_per_V": null}, "structure": {"cell": {"a": 14.222, "b": 4.262, "c": 6.125, "beta": 115.62}, "sites": [["Ag", "2a", 0, 0, 0], ["Cd", "2a", 0.3344, 0, 0.3319], ["In", "2a", 0.6626, 0, 0.6458], ["Se", "2a", 0.1652, 0, 0.9042], ["Se", "2a", 0.4988, 0, 0.2459], ["Se", "2a", 0.831, 0, 0.5826]], "relaxed_in": "r²SCAN+rVV10", "starting_structure": "a calculated one, made by putting other elements into a structure from the Materials Project or the Crystallography Open Database and relaxing it with the learned potential PET-OMat"}, "ground_state": {"method": "r²SCAN+rVV10", "program": "dft", "energy_above_hull_meV_per_atom": 14, "magnetic_order": "none"}, "notes_on_the_results": {"notes": ["This run failed a check, so its figures are only in these notes, as calculated, and aren't given as values. In r²SCAN+rVV10 the gap is only 0.18 eV, which is too small for us to rely on a response of third order. In r²SCAN+rVV10 the least direct gap is only 0.18 eV, which is too small for us to rely on a response of third order.", "d = χ⁽²⁾/2 in pm/V, with x along a, y along b and z normal to both: d₁₁ = +117, d₃₃ = −54.7, d₃₂ = −49.3, d₁₃ = −41.5, d₃₁ = −33.6, d₁₂ = +32.0, and symmetry gives the rest.", "Kurtz and Perry's root mean square over orientations, as for a powder, is 78.2 pm/V. With the pump and its harmonic polarised alike, d reaches 125 pm/V, along [2 0 −1].", "The electrons' refractive index at low frequency is 2.804 for light polarised at θ = 62° from z and φ = 0° from x; 2.837 at θ = 28° from z and φ = 180° from x; 3.008 along b (x lies along a, and z is normal to a and b). Miller's ratio, the powder's d over the cube of the mean susceptibility of 7.32, is 0.199 pm/V. The run bounds its own numerical error at 1.80 pm/V in an entry of d."]}, "run_times": {"this_property": ["r²SCAN DFPT Raman tensors and χ⁽²⁾ with their ground state (6 atoms, 144 k-points, 847-point k-mesh for the density and further k-points of its own for the field's response): 7.5 min on 16 vCPUs (AMD EPYC)."]}}